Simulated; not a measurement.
{"formula": "Ca2La2MgTi3O12", "space_group": "P1", "property": "effective masses", "method": {"name": "r²SCAN without spin–orbit coupling or phonons, as the bare bands' conductivity masses, averaged over each edge's carriers at 300 K", "program": "The DFT code and BoltzTraP2 26.3.1", "known_error": "We have no test on bands as narrow as its holes', whose masses depend strongly on the functional, and whose real carriers often hop as small polarons, while in our tests the electrons' masses of 12 semiconductors were 8% off HSE06's."}, "notes": ["A carrier's mass is the harmonic mean over directions.", "The distance to the next band is the least at one k-point, among the states within 0.1 eV of the edge.", "Values are capped at 50 mₑ. A heavier mass is only rough, and the interpolation's noise can make it far too light.", "The remaining notes are on the crystal's structure and ground state.", "The gap in r²SCAN is typically 20 to 30% too narrow, by our tests."], "caution": "The crystal's structure or ground state is in some doubt; see the notes after the results.", "values": {"electron_mass_mₑ": 1.1, "electron_masses_by_direction_mₑ": {"at 16° from b": 0.64, "at 16° from the normal to the bc plane": 0.84, "along c": "over 50"}, "electron_density_of_states_mass_mₑ": 2.0, "effective_density_of_conduction_states_at_300_K_per_cm3": 7.3e+19, "conduction_bottom_at": "Γ", "distance_to_the_next_conduction_band_eV": 0.41, "hole_mass_mₑ": 3.1, "hole_masses_by_direction_mₑ": {"at 3° from b": 1.7, "at 5° from the normal to the bc plane": 4.7, "at 4° from the normal to the ab plane": 6.5}, "hole_density_of_states_mass_mₑ": 3.7, "effective_density_of_valence_states_at_300_K_per_cm3": 1.8e+20, "valence_top_at": "Γ", "distance_to_the_next_valence_band_eV": 0.0}, "structure": {"cell": {"a": 5.471, "b": 5.535, "c": 7.757, "alpha": 89.87, "beta": 89.9, "gamma": 89.79}, "sites": [["Ca", "1a", 0, 0, 0], ["Ca", "1a", 0.496, 0.4152, 0.4827], ["La", "1a", 0.0098, 0.9339, 0.4813], ["La", "1a", 0.5153, 0.4963, 0.0036], ["Mg", "1a", 0.505, 0.9598, 0.2416], ["Ti", "1a", 0.0053, 0.4599, 0.244], ["Ti", "1a", 0.0151, 0.4632, 0.7406], ["Ti", "1a", 0.5139, 0.9675, 0.7452], ["O", "1a", 0.0736, 0.4408, 0.9878], ["O", "1a", 0.2115, 0.1801, 0.2764], ["O", "1a", 0.2186, 0.1783, 0.7038], ["O", "1a", 0.2862, 0.6606, 0.2832], ["O", "1a", 0.2864, 0.6674, 0.6991], ["O", "1a", 0.4233, 0.94, 0.981], ["O", "1a", 0.5734, 0.9784, 0.5029], ["O", "1a", 0.7216, 0.2417, 0.7828], ["O", "1a", 0.7271, 0.2529, 0.2081], ["O", "1a", 0.7921, 0.7446, 0.7837], ["O", "1a", 0.8045, 0.7418, 0.2008], ["O", "1a", 0.9239, 0.4716, 0.4962]], "relaxed_in": "r²SCAN", "starting_structure": "a calculated one from the Materials Project"}, "ground_state": {"method": "r²SCAN", "program": "dft", "energy_above_hull_meV_per_atom": 14, "magnetic_order": "none"}, "notes_on_the_results": {"notes": ["Electrons, whose edge lies at Γ: 0.64 mₑ at 16° from b, 0.84 at 16° from the normal to the bc plane and 86 along c, with a harmonic mean of 1.09. Their density-of-states mass, with all bands and valleys, is 2.04 mₑ. At the edge's own wavevector, the next band lies 0.51 eV higher. Among the states within 0.1 eV of the edge, that vertical distance falls to about 0.41 eV.", "The remaining notes are on the crystal's structure and ground state.", "Learned potentials relaxed some other structures of this formula and put them higher, and DFT didn't calculate them, so one may still be lower."]}, "run_times": {"this_property": ["r²SCAN single point with band energies, 5 runs (20 atoms, 36 k-points): from 22 s (bands at 110 k-points) to 36 s (bands at 265 k-points) on 16 vCPUs (AMD EPYC), summing to 2.7 min.", "BoltzTraP2, band interpolation and Boltzmann transport (20 atoms, 7 bands, 645 irreducible k-points): 12 s on 4 vCPUs (AMD EPYC).", "Together these used 43 vCPU-minutes."]}}